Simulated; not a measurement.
{"formula": "Pb8MnSi6O21", "space_group": "R-3c", "property": "phonon spectrum", "method": {"name": "harmonic phonons by finite displacements in r²SCAN+U", "program": "The DFT code for the forces and phonopy 4.13 for the interpolation, with our own scripts for the force constants and sums", "known_error": "In our tests of r²SCAN on magnetic insulators, mostly with a U, the highest optical frequency at Γ, without any longitudinal shift, was typically 1% from the measured one and at worst 35% (17 crystals), and the entropy, which lacks the spins' part, up to 22% too low (4)."}, "notes": ["The force constants are from frozen waves at 2 distinct wavevectors, on a superlattice that is at least 17 Å across.", "The LO–TO splitting is from Born charges and ε∞ found by perturbation theory with PBEsol+U, on the crystal as relaxed in PBEsol+U, with a U of 3.9 eV on Mn, so the longitudinal modes and the highest frequency are less sure than the rest.", "The optical frequencies at Γ are without the shift of the longitudinal modes.", "The sums over the modes are given whether or not the crystal survives to each temperature, and leave out anharmonicity, thermal expansion and the spins' part.", "An instability between the calculated wavevectors could be missed, as could a weak one to a uniform strain.", "The Debye temperature is that of a Debye spectrum with the same mean frequency, and can lie far from the usual one, which rests on the sound waves.", "The dispersion's lines are in the reciprocal axes of the conventional cell, and run from Γ up to the wave that doubles the primitive cell. A point with * is interpolated, which is least sure for the lowest branches, and can make a real mode imaginary. At ζ = 0 the longitudinal modes have their shift for that direction. Only the lowest and the highest modes are listed, and … stands for the rest.", "Wavevectors q are in the reciprocal axes of the conventional cell.", "The vibrations are calculated without spin–orbit coupling, which can shift them with such heavy atoms.", "The remaining notes are on the crystal's structure and ground state.", "In our tests on oxides of divalent Mn or Ni, the gap in r²SCAN with a U was mostly too narrow, by up to 1.8 eV.", "r²SCAN+U can choose the wrong magnetic order, or give one to a crystal that really has none."], "caution": "The crystal's structure or ground state is in some doubt; see the notes after the results.", "structure": {"cell": {"a": 9.843, "c": 38.44}, "sites": [["Pb", "12c", 0, 0, 0.1628], ["Pb", "36f", 0.0211, 0.2573, 0.4604], ["Mn", "6a", 0, 0, 0.25], ["Si", "36f", -0.004, 0.398, 0.9511], ["O", "18e", 0.387, 0, 0.25], ["O", "36f", -0.047, 0.3786, 0.1823], ["O", "36f", 0.0394, 0.186, 0.2121], ["O", "36f", 0.0613, 0.4767, 0.057]], "relaxed_in": "r²SCAN+U (U = 1.7 eV on Mn)", "starting_structure": "a calculated one from the Materials Project"}, "values": {"has_imaginary_modes": false, "highest_frequency_cm-1": 993, "optical_frequencies_at_gamma_cm-1": [34, 34, 38, 38, 45, 45, 47, 48, 48, 50, 50, 51, 51, 54, 57, 57, 59, 59, 60, 61, 61, 62, 64, 64, 73, 74, 75, 75, 79, 79, 83, 83, 84, 84, 84, 84, 87, 87, 88, 93, 93, 94, 94, 103, 103, 103, 103, 111, 112, 112, 116, 116, 123, 124, 131, 131, 131, 131, 139, 145, 145, 151, 151, 158, 158, 158, 164, 164, 173, 176, 186, 186, 186, 186, 191, 191, 197, 199, 201, 205, 205, 206, 206, 212, 212, 218, 218, 219, 219, 231, 235, 236, 241, 241, 256, 256, 257, 257, 258, 258, 258, 259, 260, 265, 268, 292, 292, 306, 306, 306, 317, 317, 317, 322, 334, 334, 343, 360, 360, 373, 373, 374, 384, 387, 387, 389, 389, 397, 404, 408, 408, 418, 418, 419, 435, 438, 438, 438, 438, 443, 446, 458, 458, 469, 475, 475, 476, 476, 480, 480, 494, 502, 504, 518, 518, 520, 520, 524, 524, 531, 531, 533, 543, 544, 555, 702, 704, 704, 708, 708, 711, 823, 823, 824, 824, 828, 841, 872, 872, 874, 874, 888, 890, 890, 897, 900, 909, 909, 915, 915, 917, 917, 917, 918, 920, 920, 921, 922, 926, 926, 932, 932, 932, 934, 935, 937, 937, 942, 942, 952, 976, 978, 978], "highest_longitudinal_frequency_at_gamma_cm-1": 992, "frequencies_at_zone_boundary_cm-1": {"q = (0, 1/2, 1)": [26, 33, 34, 37, 40, 42, 44, 44, 44, 45, 47, 48, 50, 50, 51, 53, 55, 55, 56, 58, 59, 62, 63, 66, 67, 69, 70, 71, 72, 73, 73, 74, 79, 79, 79, 85, 86, 86, 88, 89, 90, 92, 93, 94, 96, 99, 101, 102, 105, 108, 116, 116, 120, 121, 126, 127, 128, 130, 133, 134, 134, 145, 147, 147, 148, 154, 158, 162, 162, 163, 170, 175, 180, 181, 182, 189, 190, 190, 192, 193, 194, 199, 199, 204, 205, 206, 208, 209, 224, 228, 229, 231, 236, 237, 238, 242, 244, 244, 246, 248, 250, 255, 255, 257, 262, 270, 271, 272, 290, 294, 297, 298, 305, 307, 322, 325, 329, 331, 334, 341, 365, 365, 367, 376, 379, 380, 389, 392, 393, 393, 395, 402, 407, 412, 415, 418, 423, 426, 434, 439, 442, 446, 446, 449, 459, 466, 468, 470, 471, 478, 482, 483, 488, 494, 494, 495, 522, 522, 525, 526, 530, 530, 533, 535, 535, 539, 539, 542, 703, 704, 706, 707, 708, 711, 822, 823, 826, 826, 830, 832, 872, 875, 876, 876, 888, 890, 899, 900, 902, 906, 907, 912, 915, 917, 917, 918, 920, 920, 922, 923, 923, 926, 928, 930, 931, 934, 936, 937, 939, 940, 942, 961, 965, 971, 989, 992]}, "dispersion_cm-1": {"(ζ, 0, 0)": {"ζ = 0": [0, 0, 0, 34, 34, 37, 38, 45, 45, 47, 48, 48, 50, 50, 51, 51, 54, 57, 59, 59, 60, 60, "…", 952, 972, 976, 978, 992], "ζ = 3/4*": [26, 27, 33, 34, 39, 41, 44, 46, 46, 46, 47, 47, 49, 50, 51, "…", 956, 967, 972, 986, 988], "ζ = 3/2": [26, 33, 34, 37, 40, 42, 44, 44, 45, 45, 47, 48, 50, 50, 51, 53, "…", 961, 965, 971, 989, 992]}, "(ζ, ζ, 0)": {"ζ = 0": [0, 0, 0, 34, 34, 37, 38, 45, 45, 47, 48, 48, 50, 50, 51, 51, 54, 57, 59, 59, 60, 60, "…", 952, 972, 976, 978, 992], "ζ = 1/3*": [30, 33, 35, 36, 38, 40, 42, 42, 45, 47, 47, 48, 48, 50, 52, "…", 952, 966, 971, 991, 992], "ζ = 1/2": [26, 33, 34, 37, 40, 42, 44, 44, 45, 45, 47, 48, 50, 50, 51, 53, "…", 961, 965, 971, 989, 992]}, "(0, 0, ζ)": {"ζ = 0": [0, 0, 0, 34, 34, 37, 37, 45, 45, 47, 48, 48, 50, 50, 51, 51, 55, 57, 57, 59, 59, 61, 61, 61, 62, "…", 942, 942, 952, 976, 978, 978, 980], "ζ = 3/4*": [14, 14, 29, 34, 34, 37, 37, 46, 46, 47, 47, 47, 51, 51, 51, 51, 55, 55, 55, 56, 56, 61, 61, 61, "…", 950, 952, 952, 974, 974, 977, 980], "ζ = 3/2*": [26, 26, 26, 26, 44, 44, 44, 44, 46, 46, 48, 48, 48, 48, 52, 52, 53, 53, 53, 53, 58, 58, 61, 61, 63, 63, 63, 63, 73, 73, 77, 77, 77, 77, 83, 83, 87, 87, 87, 87, 87, 87, 96, 96, 96, 96, 101, 101, 101, 101, "…", 931, 931, 931, 931, 933, 933, 943, 943, 965, 965, 965, 965, 979, 979]}}, "density_of_states": {"bin_width_cm-1": 50, "percent_of_modes": [6, 15, 8, 8, 8, 5, 4, 5, 6, 5, 6, 0, 0, 0, 3, 0, 3, 3, 11, 2]}, "mean_frequency_cm-1": 382, "mean_frequency_by_element_cm-1": {"Pb": 80, "Mn": 188, "Si": 575, "O": 452}, "debye_temperature_of_the_mean_frequency_K": 734, "widest_gap_cm-1": 147, "branch_groups": [{"branches": 108, "range_cm-1": [0, 272], "kinetic_energy_percent": {"Pb": 44, "O": 42}}, {"branches": 12, "range_cm-1": [289, 343], "kinetic_energy_percent": {"O": 87, "Si": 11}}, {"branches": 24, "range_cm-1": [360, 449], "kinetic_energy_percent": {"O": 85, "Si": 14}}, {"branches": 12, "range_cm-1": [458, 509], "kinetic_energy_percent": {"O": 70, "Si": 29}}, {"branches": 12, "range_cm-1": [518, 555], "kinetic_energy_percent": {"O": 74, "Si": 25}}, {"branches": 6, "range_cm-1": [702, 711], "kinetic_energy_percent": {"O": 65, "Si": 35}}, {"branches": 6, "range_cm-1": [822, 846], "kinetic_energy_percent": {"O": 84, "Si": 16}}, {"branches": 4, "range_cm-1": [872, 878], "kinetic_energy_percent": {"O": 64, "Si": 36}}, {"branches": 32, "range_cm-1": [887, 993], "kinetic_energy_percent": {"O": 64, "Si": 36}}], "zero_point_energy_meV_per_atom": 71.1, "vibrational_free_energy_meV_per_atom": {"50 K": 70, "100 K": 67, "200 K": 54, "298 K": 33, "600 K": -67, "1000 K": -252}, "vibrational_entropy_J_per_K_mol_atoms": {"50 K": 3.5, "100 K": 8.6, "200 K": 17.2, "298 K": 23.9, "600 K": 38.3, "1000 K": 50.3}, "isochoric_heat_capacity_J_per_K_mol_atoms": {"50 K": 5.3, "100 K": 9.7, "200 K": 15.1, "298 K": 18.3, "600 K": 22.5, "1000 K": 24.0}, "isochoric_specific_heat_at_298_K_J_per_g_K": 0.297, "mean_on_site_force_constant_N_per_m": {"Pb": 120, "Mn": 131, "Si": 703, "O": 266}, "rms_displacement_along_one_axis_at_298_K_Å": {"Pb": 0.105, "Mn": 0.089, "Si": 0.082, "O": 0.111}, "rms_displacement_along_one_axis_at_0_K_Å": {"Pb": 0.036, "Mn": 0.044, "Si": 0.043, "O": 0.062}, "rms_displacement_by_axis_at_298_K_Å": {"Pb": {"c": 0.106, "perpendicular to c": 0.104}, "Mn": {"c": 0.085, "perpendicular to c": 0.091}, "Si": {"c": 0.077, "perpendicular to c": 0.084}, "O": {"c": 0.108, "perpendicular to c": 0.112}}}, "ground_state": {"method": "r²SCAN+U", "program": "dft", "energy_above_hull_meV_per_atom": 0, "magnetic_order": "ferromagnetic", "kind_of_order_is_decided_in_this_method": false}, "notes_on_the_results": {"notes": ["The zone's boundary is listed only where a wave doubles the cell. The softest mode there has 82% of its kinetic energy on Pb and 12% on O.", "The forces are those of its calculated ferromagnetic order at 0 K.", "The remaining notes are on the crystal's structure and ground state.", "The crystal's relaxation moved far from the starting structure.", "The magnetic order is undecided, since the lowest states are too close to rank with confidence. The spins lie 8.6 Å or more apart and hardly couple, so they would be paramagnetic at all but the lowest temperatures.", "The gap depends on the order: in r²SCAN+U and on the same k-points, another state, with opposed spins and no net moment, has a gap that is 0.06 eV wider."]}, "run_times": {"this_property": ["r²SCAN+U single point, 95 runs (spin-polarised): from 36 s (72 atoms, 16 k-points) to 5.2 min (144 atoms, 8 k-points) on 16 vCPUs, summing to 4.2 h.", "PBEsol+U single point, 2 runs (72 atoms, spin-polarised): 20 s (16 k-points) and 36 s (49 k-points) on 16 vCPUs (Intel Xeon).", "PBEsol+U relaxation (72 atoms, 16 k-points, spin-polarised, 7 steps): 36 s on 16 vCPUs (Intel Xeon).", "PBEsol+U single point with band energies, 2 runs (72 atoms, 49 k-points, spin-polarised): 53 s (bands at 8 k-points) and 86 s (bands at 28 k-points) on 16 vCPUs (Intel Xeon).", "PBEsol+U DFPT permittivity and Born charges with their ground state (72 atoms, 25 k-points, further k-points of its own for the field's response, spin-polarised): 3.4 min on 16 vCPUs (Intel Xeon).", "phonopy, phonon spectrum and thermal properties from given force constants (72 atoms): 47 s on 4 vCPUs (Intel Xeon).", "phonopy, phonon density of states from given force constants (72 atoms): 7 s on 4 vCPUs (Intel Xeon).", "phonopy, phonon dispersion from given force constants (72 atoms): 5 s on 4 vCPUs (Intel Xeon).", "Together these used 70 vCPU-hours."]}}